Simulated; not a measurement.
{"formula": "V2Fe3Ge2", "space_group": "R3m", "property": "surface energy and band edges", "of": {"face": "(0 0 0 1)", "terminations": ["Ge, with Fe at 0.92 Å and V at 1.58 Å beneath it as cut", "V, with Fe at 0.94 Å and Ge at 1.55 Å beneath it as cut"]}, "method": {"name": "r²SCAN on a slab", "program": "dft"}, "notes": ["The cut breaks 22.2 V–Ge (2.69 Å), 7.4 Fe–Ge (2.37 Å) and 7.4 V–Fe (2.35 Å) bonds per nm², for the two new faces together.", "The slab's two sides differ, so its energy and stress are their means, and any pair of numbers is in the order of the terminations.", "The slab is bare and stoichiometric. A learned potential (PET-OMat) chose its cut.", "The remaining notes are on the crystal's structure and ground state.", "r²SCAN puts the magnetic metals Cr, Fe and Co too low in energy beside many of their compounds, so one that has been made can seem unstable, most of all where that element is among its competing phases.", "In an intermetallic compound, boride, carbide or silicide of a transition metal, the gap in r²SCAN can be too wide as well as too narrow."], "caution": "Some of these results are doubtful; see the notes after them.", "values": {"mean_surface_energy_J_per_m2": null, "ionisation_energy_eV": null, "electron_affinity_eV": null}, "structure": {"cell": {"a": 3.95, "c": 19.142}, "sites": [["V", "3a", 0, 0, 0], ["V", "3a", 0, 0, 0.4904], ["Fe", "3a", 0, 0, 0.1226], ["Fe", "3a", 0, 0, 0.6177], ["Fe", "3a", 0, 0, 0.8707], ["Ge", "3a", 0, 0, 0.2522], ["Ge", "3a", 0, 0, 0.7414]], "relaxed_in": "r²SCAN", "starting_structure": "a calculated one from the Open Quantum Materials Database", "slab": {"atoms": 21, "thickness_A": 19.1, "surface_cell": {"a": 3.95, "b": 3.95, "gamma": 120.0}}}, "ground_state": {"method": "r²SCAN", "program": "dft", "energy_above_hull_meV_per_atom": 86, "magnetic_order": "none"}, "notes_on_the_results": {"notes": ["As cut, the slab seems to have an electric field inside, from a polar cut or from charge that passes between its sides, and it wasn't relaxed. Another termination of this face needn't have one. Such a field tilts a slab's levels, and makes its energy depend on its thickness. So its figures are unreliable, and none is given as a value."], "on_the_method": {"known_error": "None applies, since it gives no value."}}, "run_times": {"this_property": ["The learned potential PET-OMat, first guess at the structure, which DFT may not use (7 atoms): 11 s on 4 vCPUs (AMD EPYC).", "The learned potential PET-OMat, screening and relaxations of candidate slabs, 4 runs (at most 128 atoms): from 54 s (1 face) to 2.2 min (14 faces) on 16 vCPUs, summing to 5.1 min.", "r²SCAN single point, 13 runs: from 16 s (7 atoms, 384 k-points) to 2.1 min (7 atoms, 2,352 k-points) on 4 vCPUs, summing to 12 min.", "r²SCAN single point, 26 runs: from 18 s (21 atoms, 196 k-points, cell with vacuum) to 4.5 min (84 atoms, 56 k-points, cell with vacuum) on 16 vCPUs, summing to 49 min.", "r²SCAN relaxation in a fixed cell, 15 runs (cell with vacuum): from 26 s (28 atoms, 24 k-points, 7 steps) to 6.8 min (84 atoms, 30 k-points, 6 steps) on 16 vCPUs, summing to 34 min.", "HSE06 single point with band energies (7 atoms, 196 k-points, bands at 4 k-points): 28 s on 16 vCPUs (AMD EPYC).", "r²SCAN single point with band energies, 2 runs (7 atoms, bands at 1 k-point): 7 s (196 k-points) and 8 s (256 k-points) on 4 vCPUs (AMD EPYC).", "HSE06 single point, 5 runs (cell with vacuum): from 3.0 min (28 atoms, 18 k-points) to 5.5 min (56 atoms, 9 k-points) on 16 vCPUs (AMD EPYC), summing to 22 min.", "Together these used 30 vCPU-hours.", "These runs were for 6 cuts of its faces together."]}}